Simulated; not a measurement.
{"title": "Selective deposition: binding and first reactions of H₂ [hydrogen] on bare Cu(100)", "notation": "A star marks what is bound to the surface.", "series": [{"series": "Selective deposition: H₂ [hydrogen] on each surface", "what_changes": "the surface"}, {"series": "Selective deposition: each co-reactant on bare Cu(100)", "what_changes": "the co-reactant"}], "method": {"slab": "The slab was cut from the bulk crystal, with 4 atomic layers. The lowest 2 are held at the bulk's places. For this record DFT relaxed all but the 32 held atoms of the slab's 64 (Cu₆₄), in a periodic cell of 10.07 by 10.07 Å at 90° (1.01 nm²) that is 20 Å high.", "dft": "Plane-wave PAW DFT, with a cutoff of 510 eV (around which the plane waves fade out), a 4×4 mesh of k-points shifted from Γ by 0.5 and 0.5 of a step, Gaussian smearing of 0.2 eV and a dipole correction. Each gas is one molecule in a box, at the same cutoff. Structures were converged on r²SCAN+rVV10's own forces, to 0.03 eV/Å unless a doubt says otherwise, by our optimiser, in which a learned potential only chooses the next point. Each energy is then a single point with a search for lower electronic states, magnetic ones included. The values in optB88-vdW, rev-vdW-DF2 and RPBE are such single points on r²SCAN+rVV10's structures, and not those methods' own minima or saddles. RPBE has no dispersion term, so can put a state that dispersion binds, as it does a large adsorbed molecule, far too high.", "search_for_poses": "Poses of the whole molecule were proposed by the learned potential PET-MAD-S 1.6.0 and another learned potential, from 208 starts and by brief heating. DFT relaxed 6 of the lowest. The bound state is the lowest that stayed whole, of those and of the reactions' own starts, and a lower one may exist.", "search_for_reactions": "The sorts of reaction were chosen by rule, from the molecule's groups and the face's sites. Each was searched with the potential PET-MAD (PET-MAD-S 1.6, learned from r²SCAN without spin), with D3(BJ) added, from many docked starts at a few sites of each kind and from the lowest poses, by climbing from half-made bonds and by driving them. DFT followed the likeliest paths of the likeliest sorts, going by their tops and by how firmly their products are held. A product is its own path's, and a lower one may lie at another site. A saddle has a negative curvature in DFT, and was followed down on both sides. No barrier was searched for between the gas, the bound state and a path's own start. A lower path, or another reaction altogether, may exist.", "warnings": "The optimiser's points go through the program's interface for dynamics, which can warn of a trajectory's energy whenever the search jumps to an unrelated structure. A real change of electronic state at a given structure shows against its single point, and is then listed as a doubt.", "states": "All of these are r²SCAN+rVV10's, unless a key names another method. An atom's number is its place in the cell, and a bonded neighbour is any atom within about 1.3 times the sum of the covalent radii, which at a saddle can be a mere contact. Energies count from the surface before the step, with any arriving gas far away. An imaginary wavenumber is from DFT's curvature along a direction that the optimiser's model gave, so its size is a lower limit. Where a molecule has no bound empty level, its LUMO is a state of its box. A d band's centre is taken from 10 eV below the Fermi level to 5 eV above. The dipole is the whole cell's, and is positive where its positive end is on top. Lists of vibrations hold the other atoms still, and so can give a smaller imaginary one. Positions are those of the molecule and the atoms that hold it, with the vacuum along +z."}, "known_errors": ["This method's transition states missed our check against measurements: r²SCAN+rVV10 put 18 of 19, mostly of small molecules on silicon and metals, lower against the gas than experiments do, and was off by 0.38 eV on average (76% of their mean size, or 3.7 decades in a rate at 250 °C), and rev-vdW-DF2 by 0.30 eV (59%). A second check judged r²SCAN+rVV10's mean errors by pass marks that we fixed beforehand. Its measurements are mostly of small molecules, and its desorptions mostly of weakly bound ones, near 200 K. The 55 free-energy barriers to desorption from metals were 22% off, mostly too high, which passes, but is no better than guessing one value for all (rev-vdW-DF2 was 30% off, mostly too low, and misses). Without Au and Ag r²SCAN+rVV10's error is 32%, which would miss. The 31 on bare oxides and graphite were 18% off, which passes (rev-vdW-DF2 was 29% off, and misses). The 20 prefactors of desorption were 1.5 decades off, mostly too high, which only just passes, but is no better than guessing one value for all. The 16 free-energy barriers to a first reaction on metals were 26% off, mostly too low, which misses (rev-vdW-DF2 was 26% off, mostly too low, and misses). The 14 free-energy barriers to a layer's decomposition on metals were 51% off, mostly too high, which misses, and is no better than guessing one value for all (rev-vdW-DF2 was 50% off, and misses). The worst was four times too high, in a perfect layer that left its fragments no free site, and 3 more layers gave no value. The 10 chances that a precursor reacts at a collision were 4.2 decades off, too high in 8, which misses, and is no better than guessing one value for all (rev-vdW-DF2 was 4.0 decades off, too high in 8, and misses). About half of those references are our estimates from the dose that saturates a face, whereas the calculation is for its best site. The 12 chances that H₂ or CH₄ reacts at a collision with a metal were 1.6 decades off, too high in 12, which passes (rev-vdW-DF2 was 1.0 decades off, too high in 10, and passes). The 43 full layers' densities were 27% off, which misses. On metals the outcome was right for 42 of 43 molecules that react on heating, and 18 of 27 that leave whole, which misses. Another 5 of its slowest cases hadn't ended. No rate was checked for a precursor of Mo, Ru or Hf, on a native oxide, or for any precursor on a layer.", "In r²SCAN+rVV10, 39 bound states moved by 0.02 eV on average (1% of the binding), and by 0.2 eV at most. The tops of 34 fastest reactions moved by 0.11 eV (11% of the barrier): four were lower by 0.1 to 0.5 eV, and three were higher, the worst by 0.8 and 1.2 eV. Once a slower reaction's top fell by 0.5 eV, which made it the fastest. Both searches share their potentials and their rules for sites, so they can miss the same path.", "Outside the rates, energies are electronic ones, extrapolated to no smearing, with no zero-point, thermal or entropy terms and no spin–orbit coupling. They hold for this slab and coverage, and the slab's size wasn't varied for this case.", "The face is one ideal slab, without steps, defects or impurities other than any that its description names, and it carries one such molecule in each cell.", "These are calculated steps on ideal slabs, and no forecast of whether or where a film grows, even where the methods agree. A rule that we built on such steps called 22 of 50 published cases of selective deposition rightly (44%), where always saying “no selectivity” gets 25."], "binding": {"value": {"quantity": "adsorption energy, which is negative where it binds. With its sign turned it's the barrier to desorption, if none lies in the way of adsorption", "eV": {"r²SCAN+rVV10": -0.08, "optB88-vdW": 0.08, "rev-vdW-DF2": 0.05, "RPBE": 0.26}, "agreement": "The slab's 3 methods with dispersion disagree on the sign, and span 0.16 eV, about a value near zero. RPBE, without dispersion, has the opposite sign to r²SCAN+rVV10."}, "relaxed_poses_above_the_lowest_in_r²SCAN+rVV10_eV": "0.00, 0.00, 0.00, 0.03, 0.03, 0.04. These are the relaxations' own energies, before any search for a lower magnetic state.", "held_by": "no bond or hydrogen bond, going by distances", "shortest_distances_Å": {"its H to the face's Cu": 1.81}, "its_most_stretched_bond": "H–H, by 6%", "states": {"the surface alone": {"bonded_neighbours_Å": {"Cu53": "8 Cu at 2.49 to 2.52"}, "bader_charges_e": {"Cu53": -0.02}, "work_function_eV": 4.66, "d_band_centres_from_the_fermi_level_eV": {"Cu53": -2.52}, "dipole_e_Å": 0.01}, "the free molecule": {"bonded_neighbours_Å": {"H65": "H66 0.74", "H66": "H65 0.74"}, "bader_charges_e": {"H65": 0.0, "H66": 0.0}, "homo_lumo_gap_eV": {"r²SCAN+rVV10": 10.91}}, "the bound molecule": {"bonded_neighbours_Å": {"Cu53": "H65 1.81, H66 1.81, 8 Cu at 2.54 to 2.55", "H65": "H66 0.79, Cu53 1.81", "H66": "H65 0.79, Cu53 1.81"}, "bader_charges_e": {"Cu53": 0.1, "H65": -0.01, "H66": -0.01, "sum over the atoms from the gas": -0.02}, "work_function_eV": 4.43, "dipole_e_Å": 0.13}}, "vibrations": {"method": "r²SCAN+rVV10, harmonic, with imaginary wavenumbers written as negative", "moving_atoms": "H2", "zero_point_energy_less_the_reactants_eV": 0.08, "wavenumbers_per_cm": [3652, 974, 486, 237, 222, 123]}, "positions_Å": "Cu53 7.55 5.03 11.42; H65 7.95 5.03 13.19; H66 7.16 5.04 13.19"}, "reactions": [{"sort": "scission of its H–H bond", "equation": "H₂ → H* + H*", "reacting_bonds": {"where_the_path's_search_began": "over one Cu atom", "bonds_to_break": ["H65–H66"], "pairs_that_the_search_drew_together": ["H66–Cu49", "H65–Cu49"]}, "outcome": "One saddle was found on the path.", "values": [{"quantity": "barrier, from the bound molecule to the highest saddle", "eV": {"r²SCAN+rVV10": 0.32, "optB88-vdW": 0.46, "rev-vdW-DF2": 0.39, "RPBE": 0.43}, "agreement": "The slab's 3 methods with dispersion span 0.14 eV, or 44% of r²SCAN+rVV10's value."}, {"quantity": "energy of the highest saddle, from the reactants apart", "eV": {"r²SCAN+rVV10": 0.23, "optB88-vdW": 0.54, "rev-vdW-DF2": 0.44, "RPBE": 0.69}, "agreement": "The slab's 3 methods with dispersion agree on the sign, and span 0.31 eV, or 135% of r²SCAN+rVV10's value. RPBE, without dispersion, has the same sign as r²SCAN+rVV10."}, {"quantity": "reaction energy with all the products on the surface, from the reactants apart", "eV": {"r²SCAN+rVV10": -0.64, "optB88-vdW": -0.18, "rev-vdW-DF2": -0.31, "RPBE": -0.1}, "agreement": "The slab's 3 methods with dispersion agree on the sign, and span 0.46 eV, or 72% of r²SCAN+rVV10's value. RPBE, without dispersion, has the same sign as r²SCAN+rVV10."}], "states": [{"state": "the path's start", "is": "a minimum", "energy_eV": -0.08, "lengths_Å": {"H65–H66": 0.79, "H66–Cu49": 1.81, "H65–Cu49": 1.81}, "bonded_neighbours_Å": {"Cu49": "H65 1.81, H66 1.81, 8 Cu at 2.54 to 2.55", "H65": "H66 0.79, Cu49 1.81", "H66": "H65 0.79, Cu49 1.81"}, "bader_charges_e": {"Cu49": 0.1, "H65": -0.01, "H66": -0.01, "sum over the atoms from the gas": -0.02}, "work_function_eV": 4.43, "dipole_e_Å": 0.13}, {"state": "the saddle", "is": "a saddle", "energy_eV": 0.23, "lengths_Å": {"H65–H66": 1.08, "H66–Cu49": 1.63, "H65–Cu49": 1.63}, "imaginary_wavenumber_per_cm": 911, "bonded_neighbours_Å": {"Cu49": "H66 1.63, H65 1.63, 8 Cu at 2.51 to 2.58", "H65": "Cu49 1.63", "H66": "Cu49 1.63"}, "bader_charges_e": {"Cu49": 0.13, "H65": -0.11, "H66": -0.11, "sum over the atoms from the gas": -0.22}, "work_function_eV": 4.6, "dipole_e_Å": 0.03}, {"state": "the path's end", "is": "a minimum", "energy_eV": -0.64, "lengths_Å": {"H65–H66": 3.47, "H66–Cu49": 1.83, "H65–Cu49": 1.83}, "bonded_neighbours_Å": {"Cu49": "H65 1.83, H66 1.83, 8 Cu at 2.50 to 2.56", "H65": "Cu49 1.83", "H66": "Cu49 1.83"}, "bader_charges_e": {"Cu49": 0.15, "H65": -0.3, "H66": -0.3, "sum over the atoms from the gas": -0.6}, "work_function_eV": 4.67, "dipole_e_Å": 0.0}], "vibrations_at_its_top": {"method": "r²SCAN+rVV10, harmonic, with imaginary wavenumbers written as negative", "moving_atoms": "H2", "zero_point_energy_less_the_reactants_eV": -0.02, "wavenumbers_per_cm": [1379, 1341, 653, 467, 325, -913]}, "positions_Å": {"the saddle": "Cu49 5.03 5.03 11.40; H65 5.38 6.15 12.54; H66 6.15 5.38 12.54", "the path's end": "Cu49 5.04 5.04 11.39; H65 3.81 6.27 11.98; H66 6.27 3.81 11.98"}}], "rates": {"about": "Rates are by transition-state theory, from each named method's energies on r²SCAN+rVV10's structures, with a value for each temperature. The spread is the range of the methods' logarithms. rev-vdW-DF2 and optB88-vdW are close kin, so their agreement shows little. Gases are ideal, with their translation, rigid rotation, symmetry number and spin. Calculated vibrations are r²SCAN+rVV10's harmonic ones, of the whole molecule and of the surface's light atoms that it engages. A small imaginary one counts as real, and any under 50 cm⁻¹ is raised to that. Every site is taken to cover 0.2 nm², to match the calculated one, to ignore its neighbours and to trap each molecule that strikes it while it's empty. Desorption follows from that by detailed balance. “At once” marks a constant over kT/h, about 10¹³ s⁻¹, where this theory fails and no spread is given. A reaction's rate is how fast an unreacted site is converted for good, if that were its only reaction. A product can fall back until its by-product leaves, or until a further step uses it up, which is assumed to take a second. Only the time that a site spends unreacted is counted, so a rate can exceed that step's. An H atom that splits off an arriving molecule on a metal is assumed not to return. The rate includes the wait for a molecule, so it can't exceed the collisions, and methods that all reach that limit may still differ on the barrier. Tunnelling, other conformers and a weakly bound molecule's free gliding are left out, so the spread isn't the whole error. These are single steps on an ideal face, and not rates of growth.", "celsius": [150, 250, 350, 450], "gas_pressure_Pa": 10, "log10_collisions_with_a_site_per_second": [5.3, 5.2, 5.2, 5.1], "the_whole_molecule": {"vibrations": "calculated", "entropy_of_adsorption_J_per_mol_K_at_250_C_and_1_bar": -96, "desorption": {"log10_rate_constant_per_second": {"r²SCAN+rVV10": ["at once", "at once", "at once", "at once"], "rev-vdW-DF2": ["at once", "at once", "at once", "at once"], "optB88-vdW": ["at once", "at once", "at once", "at once"]}}, "log10_share_of_sites_taken_if_it_did_not_react": {"r²SCAN+rVV10": [-8.7, -8.7, -8.8, -8.8], "rev-vdW-DF2": [-10.3, -10.1, -9.9, -9.8], "optB88-vdW": [-10.6, -10.3, -10.1, -9.9], "spread": [1.9, 1.6, 1.3, 1.1]}}, "reactions": [{"equation": "H₂ → H* + H*", "note": "By r²SCAN+rVV10 at 150 °C its H could return within a second, so its rate holds only if that H is carried off.", "vibrations": "calculated", "over_its_transition_state_from_the_bound_molecule": {"log10_prefactor_per_second_at_250_C": 12.0, "arrhenius_activation_energy_eV_at_250_C": {"r²SCAN+rVV10": 0.21, "rev-vdW-DF2": 0.28, "optB88-vdW": 0.35}, "log10_rate_constant_per_second": {"r²SCAN+rVV10": [9.5, 10.0, 10.3, 10.6], "rev-vdW-DF2": [8.7, 9.3, 9.7, 10.1], "optB88-vdW": [7.9, 8.7, 9.2, 9.6], "spread": [1.6, 1.3, 1.1, 1.0]}}, "log10_reverse_rate_constant_per_second": {"r²SCAN+rVV10": [2.0, 4.1, 5.5, 6.6], "rev-vdW-DF2": [3.5, 5.3, 6.5, 7.4], "optB88-vdW": [3.8, 5.6, 6.8, 7.6], "spread": [1.8, 1.5, 1.3, 1.0]}, "log10_chance_that_a_colliding_molecule_reacts_before_it_leaves": {"r²SCAN+rVV10": [-4.4, -3.9, -3.6, -3.4], "rev-vdW-DF2": [-6.9, -6.0, -5.3, -4.8], "optB88-vdW": [-8.0, -6.9, -6.1, -5.5], "spread": [3.6, 3.0, 2.5, 2.1]}, "log10_rate_per_site_per_second": {"r²SCAN+rVV10": [0.9, 1.3, 1.5, 1.8], "rev-vdW-DF2": [-1.6, -0.8, -0.1, 0.3], "optB88-vdW": [-2.8, -1.7, -0.9, -0.4], "spread": [3.7, 3.0, 2.4, 2.2]}}]}, "run_times": ["placing of the adsorbate's starts, by geometry alone: 2 s on 4 vCPUs (Intel Xeon).", "relaxations with a learned potential, and not DFT, 2 runs (66 atoms): 1 to 11 s each on one shared H100.", "anneals by molecular dynamics, and relaxations with a learned potential, and not DFT, 2 runs (66 atoms): 43 to 62 s each on one shared H100.", "search for poses with the learned potential PET-MAD-S 1.6.0 and D3 (66 atoms): 408 s on 16 vCPUs (AMD EPYC).", "r²SCAN+rVV10 relaxation, with the learned potential PET-MAD choosing the steps, 8 runs (64 to 66 atoms): 69 to 187 s each on 16 vCPUs (AMD EPYC).", "r²SCAN+rVV10 single point, with a search for lower electronic states, 6 runs (64 to 66 atoms): 328 to 447 s each on 16 vCPUs (AMD EPYC).", "r²SCAN+rVV10 relaxation of a molecule in the DFT code, with the learned potential PET-MAD choosing the steps (2 atoms): 15 s on 8 vCPUs (AMD EPYC).", "r²SCAN+rVV10 single point of a molecule in the DFT code, with a search for lower electronic states (2 atoms): 15 s on 8 vCPUs (AMD EPYC).", "search for the step's paths with the learned potential PET-MAD and D3(BJ) (66 atoms): 664 s on 16 vCPUs (AMD EPYC).", "r²SCAN+rVV10 search for saddles and their ends in the DFT code, with the learned potential PET-MAD choosing the steps (66 atoms): 1,726 s on 16 vCPUs (AMD EPYC).", "rev-vdW-DF2 single point of a molecule in the DFT code, with a search for lower electronic states (2 atoms): 9 s on 8 vCPUs (AMD EPYC).", "optB88-vdW single point of a molecule in the DFT code, with a search for lower electronic states (2 atoms): 10 s on 8 vCPUs (AMD EPYC).", "RPBE single point of a molecule in the DFT code, with a search for lower electronic states (2 atoms): 5 s on 8 vCPUs (AMD EPYC).", "rev-vdW-DF2 single point, with a search for lower electronic states, 2 runs (64 to 66 atoms): 289 to 326 s each on 16 vCPUs (Intel Xeon).", "optB88-vdW single point, with a search for lower electronic states, 2 runs (64 to 66 atoms): 188 to 228 s each on 16 vCPUs (AMD EPYC).", "RPBE single point, with a search for lower electronic states, 2 runs (64 to 66 atoms): 168 to 222 s each on 16 vCPUs (AMD EPYC).", "rev-vdW-DF2 single points on 3 structures in the DFT code, with a search for lower electronic states (66 atoms): 974 s on 16 vCPUs (Intel Xeon).", "optB88-vdW single points on 3 structures in the DFT code, with a search for lower electronic states (66 atoms): 550 s on 16 vCPUs (AMD EPYC).", "RPBE single points on 3 structures in the DFT code, with a search for lower electronic states (66 atoms): 934 s on 16 vCPUs (Intel Xeon).", "r²SCAN+rVV10 force constants by finite differences in the DFT code, 3 runs (66 atoms): 320 to 374 s each on 16 vCPUs (AMD EPYC).", "r²SCAN+rVV10 force constants by finite differences in the DFT code (2 atoms): 29 s on 8 vCPUs (AMD EPYC)."]}